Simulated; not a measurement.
{"formula": "Rb3Tl2O4", "space_group": "C2/c", "property": "Bader charges", "method": {"name": "r²SCAN, with Bader's analysis of the density", "program": "our DFT code", "known_error": "In our tests on over 100 crystals, our DFT code's and VASP's mean charges of an element differed by 0.01 e in the median, and by about 0.3 e at most, in perchlorates, where our DFT code's match a calculation with all the electrons."}, "notes": ["A Bader charge is not an oxidation state: in a salt it's usually smaller, and in an alloy it also counts how the atoms share the space.", "Our own script averages the atoms' charges, and gives any maximum of the density on a bond between two like atoms of a non-metal or metalloid to those atoms.", "Electrons between the atoms, as in an electride, count as an atom's unless the density has a maximum there.", "The values leave out spin–orbit coupling."], "values": {"mean_charges_e": {"Rb": 0.82, "Tl": 1.13, "O": -1.18}, "mean_basin_volumes_Å3": {"Rb": 26.8, "Tl": 23.9, "O": 18.4}}, "structure": {"cell": {"a": 12.011, "b": 10.798, "c": 6.38, "beta": 92.88}, "sites": [["Rb", "4e", 0, 0.0788, 0.25], ["Rb", "8f", 0.1094, 0.3175, 0.5494], ["Tl", "8f", 0.2326, 0.1072, 0.9266], ["O", "8f", 0.1217, 0.2687, 0.0158], ["O", "8f", 0.1871, 0.0666, 0.5873]], "relaxed_in": "r²SCAN", "starting_structure": "a calculated one from the Alexandria database"}, "ground_state": {"method": "r²SCAN", "program": "our DFT code", "energy_above_hull_meV_per_atom": 77, "magnetic_order": "none"}, "notes_on_the_results": {"notes": ["The basins leave out 2% of the cell, where the density is under 0.001 electrons per bohr³."]}, "run_times": {"this_property": ["Our DFT code, r²SCAN single point with Bader charges (18 atoms, 224 k-points): 19 s on 16 vCPUs (Intel Xeon)."]}}